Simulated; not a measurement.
{"material": "amorphous Si₀.₇La₀.₃O₁.₈₅ on 4H-SiC", "family": "amorphous insulators on GaN and silicon carbide", "design": {"channel": "4H-SiC", "host": "Si", "guest": "La", "share": 0.3, "nitrogen": 0}, "what": "one periodic stack of amorphous Si₀.₇La₀.₃O₁.₈₅ and 4H-SiC(0001), with two interfaces", "formula": "La10C120H24O75Si144", "method": "Quenched from the melt with the learned potential PET-MAD, and partly relaxed in r²SCAN with the channel's inner planes held. The barriers use this stack's line-up, HSE06 edges for the channel, and dielectric-dependent PBE0 edges for the vibrating glass. The channel is two mirrored halves, whose backs are capped with hydrogen and face each other across a gap.", "check_against_measurements": {"summary": "Barriers for holes were compared with 18 photoemission values from three groups, mostly of simple oxides on GaN. A change of insulator within one group's values was 0.63 eV off, against 1.03 eV for predicting no change, but among the metal oxides alone it was hardly better than predicting no change. Barriers for electrons failed the same check (1.6 eV off, no better than no change), and oxynitrides, the interface's own dipole and the other properties are unchecked.", "properties": {"barrier for holes": {"bar": "missed, with an error in a change of 0.63 eV, where 0.5 was allowed and predicting no change gives 1.03", "least_change_taken_as_resolved": "0.65 eV"}}, "failed": {"barrier for electrons": "an error in a change of 1.63 eV, against a bar of 0.50 and 1.60 for predicting no change"}}, "known_limit": "Against 12 measured cases on GaN and SiC, ten of this method's conduction edges were within about 0.8 eV, as often high as low. MgO's was about 3 eV too low, and that of an oxide of Al and Ti 1.5 eV too high. So a change in the barrier for electrons between insulators was no better than predicting none.", "caveats": ["By our own rule, a cell is partly crystallised if its cations' strongest Bragg peak is over half a perfect crystal's. Glassy ones have 0.15 to 0.4 of it, and some lie between.", "The hybrid's gaps of these glasses can miss those of real films by about 2 eV either way. Silica's is 9.9 eV against a measured 8.9 (Afanas'ev and Stesmans, 2000), and MgO's barriers on GaN are 2.3 eV for holes and 0.1 for electrons, against a measured 1.2 and 2.8 (Supardan and colleagues, 2019)."], "against_photoemission": "This very pair wasn't compared. In the check's SiO₂ on 4H-SiC, the insulator's conduction edge over the channel's valence edge is 0.13 eV above one group's measured value, and the barrier for holes is 0.88 eV above one group's measured value. This design may miss by another amount.", "quench_ps": 13.8, "partly_crystallised": false, "strongest_bragg_peak_of_the_cations": 0.206, "barriers_ev": {"electrons": 1.804, "holes": 2.963}, "r2scan_gap_at_one_k_point_ev": 2.132, "largest_force_left_ev_angstrom": 0.113, "structure_from_learned_potential": {"lattice_angstrom": [[9.228, 5.328, 0.0], [-9.228, 5.328, 0.0], [0.0, 0.0, 45.33]], "sites_fractional": [["Si", 0.9966, 0.5042, 0.6045], ["Si", 0.1736, 0.8348, 0.607], ["Si", 0.0022, 0.9982, 0.6047], ["Si", 0.1631, 0.3307, 0.6045], ["Si", 0.3384, 0.6673, 0.6042], ["Si", 0.3333, 0.1685, 0.6046], ["Si", 0.5027, 0.5032, 0.6034], ["Si", 0.6717, 0.8394, 0.6019], ["Si", 0.5064, 0.0035, 0.6054], ["Si", 0.6694, 0.3394, 0.6037], ["Si", 0.8365, 0.6712, 0.602], ["Si", 0.8368, 0.1748, 0.6046], ["C", 0.17, 0.6677, 0.5924], ["C", 0.3366, 0.0018, 0.5921], ["C", 0.1666, 0.1669, 0.5906], ["C", 0.3326, 0.498, 0.591], ["C", 0.5019, 0.8352, 0.59], ["C", 0.5006, 0.3355, 0.5911], ["C", 0.6689, 0.6704, 0.5895], ["C", 0.8375, 0.0063, 0.591], ["C", 0.6697, 0.1717, 0.591], ["C", 0.8339, 0.5035, 0.5888], ["C", 0.0069, 0.8346, 0.5907], ["C", 0.0015, 0.3389, 0.5907], ["Si", 0.1671, 0.667, 0.5495], ["Si", 0.3334, 0.9999, 0.5497], ["Si", 0.1665, 0.1666, 0.5491], ["Si", 0.3327, 0.4993, 0.549], ["Si", 0.5, 0.8337, 0.5486], ["Si", 0.4999, 0.3336, 0.549], ["Si", 0.6669, 0.6671, 0.5482], ["Si", 0.8341, 0.0014, 0.5489], ["Si", 0.6672, 0.1675, 0.5491], ["Si", 0.8335, 0.5003, 0.5481], ["Si", 0.0021, 0.8337, 0.549], ["Si", 0.0001, 0.3344, 0.549], ["C", 0.1667, 0.5, 0.5352], ["C", 0.3333, 0.8333, 0.5352], ["C", 0.1667, 1.0, 0.5352], ["C", 0.3333, 0.3333, 0.5352], ["C", 0.5, 0.6667, 0.5352], ["C", 0.5, 0.1667, 0.5352], ["C", 0.6667, 0.5, 0.5352], ["C", 0.8333, 0.8333, 0.5352], ["C", 0.6667, 1.0, 0.5352], ["C", 0.8333, 0.3333, 0.5352], ["C", 0.0, 0.6667, 0.5352], ["C", 0.0, 0.1667, 0.5352], ["Si", 0.1667, 0.5, 0.4935], ["Si", 0.3333, 0.8333, 0.4935], ["Si", 0.1667, 1.0, 0.4935], ["Si", 0.3333, 0.3333, 0.4935], ["Si", 0.5, 0.6667, 0.4935], ["Si", 0.5, 0.1667, 0.4935], ["Si", 0.6667, 0.5, 0.4935], ["Si", 0.8333, 0.8333, 0.4935], ["Si", 0.6667, 1.0, 0.4935], ["Si", 0.8333, 0.3333, 0.4935], ["Si", 0.0, 0.6667, 0.4935], ["Si", 0.0, 0.1667, 0.4935], ["C", 0.1667, 0.6667, 0.4795], ["C", 0.3333, 0.0, 0.4795], ["C", 0.1667, 0.1667, 0.4795], ["C", 0.3333, 0.5, 0.4795], ["C", 0.5, 0.8333, 0.4795], ["C", 0.5, 0.3333, 0.4795], ["C", 0.6667, 0.6667, 0.4795], ["C", 0.8333, 0.0, 0.4795], ["C", 0.6667, 0.1667, 0.4795], ["C", 0.8333, 0.5, 0.4795], ["C", 0.0, 0.8333, 0.4795], ["C", 0.0, 0.3333, 0.4795], ["Si", 0.1667, 0.6667, 0.4379], ["Si", 0.3333, 0.0, 0.4379], ["Si", 0.1667, 0.1667, 0.4379], ["Si", 0.3333, 0.5, 0.4379], ["Si", 0.5, 0.8333, 0.4379], ["Si", 0.5, 0.3333, 0.4379], ["Si", 0.6667, 0.6667, 0.4379], ["Si", 0.8333, 0.0, 0.4379], ["Si", 0.6667, 0.1667, 0.4379], ["Si", 0.8333, 0.5, 0.4379], ["Si", 0.0, 0.8333, 0.4379], ["Si", 0.0, 0.3333, 0.4379], ["C", 1.0, 0.5, 0.4241], ["C", 0.1667, 0.8333, 0.4241], ["C", 0.0, 0.0, 0.4241], ["C", 0.1667, 0.3333, 0.4241], ["C", 0.3333, 0.6667, 0.4241], ["C", 0.3333, 0.1667, 0.4241], ["C", 0.5, 0.5, 0.4241], ["C", 0.6667, 0.8333, 0.4241], ["C", 0.5, 1.0, 0.4241], ["C", 0.6667, 0.3333, 0.4241], ["C", 0.8333, 0.6667, 0.4241], ["C", 0.8333, 0.1667, 0.4241], ["Si", 1.0, 0.5, 0.3824], ["Si", 0.1667, 0.8333, 0.3824], ["Si", 0.0, 0.0, 0.3824], ["Si", 0.1667, 0.3333, 0.3824], ["Si", 0.3333, 0.6667, 0.3824], ["Si", 0.3333, 0.1667, 0.3824], ["Si", 0.5, 0.5, 0.3824], ["Si", 0.6667, 0.8333, 0.3824], ["Si", 0.5, 1.0, 0.3824], ["Si", 0.6667, 0.3333, 0.3824], ["Si", 0.8333, 0.6667, 0.3824], ["Si", 0.8333, 0.1667, 0.3824], ["C", 0.1667, 0.6667, 0.3685], ["C", 0.3333, 0.0, 0.3685], ["C", 0.1667, 0.1667, 0.3685], ["C", 0.3333, 0.5, 0.3685], ["C", 0.5, 0.8333, 0.3685], ["C", 0.5, 0.3333, 0.3685], ["C", 0.6667, 0.6667, 0.3685], ["C", 0.8333, 0.0, 0.3685], ["C", 0.6667, 0.1667, 0.3685], ["C", 0.8333, 0.5, 0.3685], ["C", 0.0, 0.8333, 0.3685], ["C", 0.0, 0.3333, 0.3685], ["H", 0.1667, 0.6667, 0.3449], ["H", 0.3333, 0.0, 0.3449], ["H", 0.1667, 0.1667, 0.3449], ["H", 0.3333, 0.5, 0.3449], ["H", 0.5, 0.8333, 0.3449], ["H", 0.5, 0.3333, 0.3449], ["H", 0.6667, 0.6667, 0.3449], ["H", 0.8333, 0.0, 0.3449], ["H", 0.6667, 0.1667, 0.3449], ["H", 0.8333, 0.5, 0.3449], ["H", 0.0, 0.8333, 0.3449], ["H", 0.0, 0.3333, 0.3449], ["Si", 0.9996, 0.5006, 0.0018], ["Si", 0.1639, 0.8299, 0.9974], ["Si", 0.0023, 0.002, 0.0002], ["Si", 0.165, 0.3304, 0.0013], ["Si", 0.3284, 0.6594, 0.9999], ["Si", 0.3283, 0.167, 0.9984], ["Si", 0.4947, 0.5057, 0.9981], ["Si", 0.6699, 0.8413, 0.0004], ["Si", 0.4968, 0.9959, 0.0004], ["Si", 0.6684, 0.3337, 0.0005], ["Si", 0.8297, 0.665, 0.9984], ["Si", 0.8346, 0.169, 0.0012], ["C", 0.1662, 0.6666, 0.0138], ["C", 0.3313, 0.0005, 0.0121], ["C", 0.1668, 0.166, 0.0153], ["C", 0.3307, 0.4973, 0.0147], ["C", 0.4972, 0.8301, 0.0139], ["C", 0.4997, 0.3365, 0.011], ["C", 0.6645, 0.6693, 0.0126], ["C", 0.8362, 0.0036, 0.0143], ["C", 0.6644, 0.1651, 0.0141], ["C", 0.8321, 0.5005, 0.0144], ["C", 0.9979, 0.8318, 0.0126], ["C", 0.0002, 0.3341, 0.0148], ["Si", 0.1667, 0.667, 0.0554], ["Si", 0.3324, 0.0, 0.0547], ["Si", 0.1669, 0.1663, 0.056], ["Si", 0.3332, 0.4996, 0.0558], ["Si", 0.4992, 0.8324, 0.0555], ["Si", 0.4997, 0.334, 0.0546], ["Si", 0.6661, 0.6671, 0.0549], ["Si", 0.8341, 0.0007, 0.0558], ["Si", 0.6662, 0.1664, 0.0557], ["Si", 0.8332, 0.5004, 0.0557], ["Si", 0.9998, 0.8329, 0.0547], ["Si", 0.0002, 0.3334, 0.0561], ["C", 0.1667, 0.5, 0.0693], ["C", 0.3333, 0.8333, 0.0693], ["C", 0.1667, 1.0, 0.0693], ["C", 0.3333, 0.3333, 0.0693], ["C", 0.5, 0.6667, 0.0693], ["C", 0.5, 0.1667, 0.0693], ["C", 0.6667, 0.5, 0.0693], ["C", 0.8333, 0.8333, 0.0693], ["C", 0.6667, 1.0, 0.0693], ["C", 0.8333, 0.3333, 0.0693], ["C", 0.0, 0.6667, 0.0693], ["C", 0.0, 0.1667, 0.0693], ["Si", 0.1667, 0.5, 0.1111], ["Si", 0.3333, 0.8333, 0.1111], ["Si", 0.1667, 1.0, 0.1111], ["Si", 0.3333, 0.3333, 0.1111], ["Si", 0.5, 0.6667, 0.1111], ["Si", 0.5, 0.1667, 0.1111], ["Si", 0.6667, 0.5, 0.1111], ["Si", 0.8333, 0.8333, 0.1111], ["Si", 0.6667, 1.0, 0.1111], ["Si", 0.8333, 0.3333, 0.1111], ["Si", 0.0, 0.6667, 0.1111], ["Si", 0.0, 0.1667, 0.1111], ["C", 0.1667, 0.6667, 0.125], ["C", 0.3333, 0.0, 0.125], ["C", 0.1667, 0.1667, 0.125], ["C", 0.3333, 0.5, 0.125], ["C", 0.5, 0.8333, 0.125], ["C", 0.5, 0.3333, 0.125], ["C", 0.6667, 0.6667, 0.125], ["C", 0.8333, 0.0, 0.125], ["C", 0.6667, 0.1667, 0.125], ["C", 0.8333, 0.5, 0.125], ["C", 0.0, 0.8333, 0.125], ["C", 0.0, 0.3333, 0.125], ["Si", 0.1667, 0.6667, 0.1666], ["Si", 0.3333, 0.0, 0.1666], ["Si", 0.1667, 0.1667, 0.1666], ["Si", 0.3333, 0.5, 0.1666], ["Si", 0.5, 0.8333, 0.1666], ["Si", 0.5, 0.3333, 0.1666], ["Si", 0.6667, 0.6667, 0.1666], ["Si", 0.8333, 0.0, 0.1666], ["Si", 0.6667, 0.1667, 0.1666], ["Si", 0.8333, 0.5, 0.1666], ["Si", 0.0, 0.8333, 0.1666], ["Si", 0.0, 0.3333, 0.1666], ["C", 1.0, 0.5, 0.1804], ["C", 0.1667, 0.8333, 0.1804], ["C", 0.0, 0.0, 0.1804], ["C", 0.1667, 0.3333, 0.1804], ["C", 0.3333, 0.6667, 0.1804], ["C", 0.3333, 0.1667, 0.1804], ["C", 0.5, 0.5, 0.1804], ["C", 0.6667, 0.8333, 0.1804], ["C", 0.5, 1.0, 0.1804], ["C", 0.6667, 0.3333, 0.1804], ["C", 0.8333, 0.6667, 0.1804], ["C", 0.8333, 0.1667, 0.1804], ["Si", 1.0, 0.5, 0.2222], ["Si", 0.1667, 0.8333, 0.2222], ["Si", 0.0, 0.0, 0.2222], ["Si", 0.1667, 0.3333, 0.2222], ["Si", 0.3333, 0.6667, 0.2222], ["Si", 0.3333, 0.1667, 0.2222], ["Si", 0.5, 0.5, 0.2222], ["Si", 0.6667, 0.8333, 0.2222], ["Si", 0.5, 1.0, 0.2222], ["Si", 0.6667, 0.3333, 0.2222], ["Si", 0.8333, 0.6667, 0.2222], ["Si", 0.8333, 0.1667, 0.2222], ["C", 0.1667, 0.6667, 0.2361], ["C", 0.3333, 0.0, 0.2361], ["C", 0.1667, 0.1667, 0.2361], ["C", 0.3333, 0.5, 0.2361], ["C", 0.5, 0.8333, 0.2361], ["C", 0.5, 0.3333, 0.2361], ["C", 0.6667, 0.6667, 0.2361], ["C", 0.8333, 0.0, 0.2361], ["C", 0.6667, 0.1667, 0.2361], ["C", 0.8333, 0.5, 0.2361], ["C", 0.0, 0.8333, 0.2361], ["C", 0.0, 0.3333, 0.2361], ["H", 0.1667, 0.6667, 0.2597], ["H", 0.3333, 0.0, 0.2597], ["H", 0.1667, 0.1667, 0.2597], ["H", 0.3333, 0.5, 0.2597], ["H", 0.5, 0.8333, 0.2597], ["H", 0.5, 0.3333, 0.2597], ["H", 0.6667, 0.6667, 0.2597], ["H", 0.8333, 0.0, 0.2597], ["H", 0.6667, 0.1667, 0.2597], ["H", 0.8333, 0.5, 0.2597], ["H", 0.0, 0.8333, 0.2597], ["H", 0.0, 0.3333, 0.2597], ["O", 0.3889, 0.4442, 0.7483], ["O", 0.316, 0.632, 0.9645], ["O", 0.3725, 0.8749, 0.6934], ["Si", 0.2225, 0.8497, 0.679], ["O", 0.4652, 0.2176, 0.8369], ["O", 0.8328, 0.6618, 0.6385], ["O", 0.4702, 0.1668, 0.6859], ["O", 0.161, 0.8124, 0.9624], ["O", 0.8171, 0.5425, 0.6875], ["O", 0.136, 0.3405, 0.8436], ["Si", 0.884, 0.4653, 0.8478], ["Si", 0.8228, 0.5146, 0.6535], ["O", 0.0515, 0.3845, 0.6861], ["O", 0.5327, 0.6964, 0.6866], ["Si", 0.8951, 0.7221, 0.8681], ["O", 0.8566, 0.0753, 0.8589], ["La", 0.3016, 0.486, 0.6967], ["Si", 0.5748, 0.2214, 0.7143], ["O", 0.331, 0.1767, 0.6402], ["O", 0.1316, 0.9318, 0.7876], ["O", 0.9392, 0.1052, 0.6824], ["O", 0.3317, 0.6294, 0.8416], ["La", 0.6932, 0.1895, 0.7811], ["O", 0.413, 0.4406, 0.8305], ["Si", 0.3224, 0.1614, 0.6755], ["Si", 0.5894, 0.8522, 0.7934], ["O", 0.0064, 0.4953, 0.8705], ["O", 0.5099, 0.5608, 0.9088], ["O", 0.7985, 0.5555, 0.855], ["Si", 0.3997, 0.583, 0.9361], ["O", 0.983, 0.4812, 0.9654], ["O", 0.3492, 0.8881, 0.9013], ["Si", 0.502, 0.0272, 0.8961], ["O", 0.6329, 0.0243, 0.9151], ["O", 0.3042, 0.1719, 0.9624], ["Si", 0.2699, 0.4704, 0.8284], ["O", 0.6465, 0.8539, 0.8274], ["O", 0.5032, 0.3345, 0.7862], ["Si", 0.4351, 0.3214, 0.7533], ["O", 0.9447, 0.4905, 0.8139], ["La", 0.6865, 0.514, 0.9248], ["O", 0.8052, 0.4326, 0.7647], ["Si", 0.5235, 0.6812, 0.652], ["O", 0.8552, 0.3591, 0.9169], ["Si", 0.8418, 0.3346, 0.951], ["O", 0.1878, 0.8254, 0.6433], ["Si", 0.8613, 0.0479, 0.7505], ["O", 0.5235, 0.6909, 0.7795], ["O", 0.8519, 0.1953, 0.6411], ["Si", 0.3674, 0.5671, 0.767], ["O", 0.136, 0.1798, 0.915], ["O", 0.4824, 0.9153, 0.7877], ["La", 0.025, 0.2848, 0.8878], ["O", 0.4803, 0.5193, 0.9616], ["O", 0.2927, 0.1565, 0.7518], ["Si", 0.583, 0.917, 0.9442], ["O", 0.3102, 0.6283, 0.7407], ["O", 0.9208, 0.9369, 0.8156], ["O", 0.5278, 0.0041, 0.6403], ["O", 0.7281, 0.2528, 0.7016], ["O", 0.5293, 0.0968, 0.7397], ["Si", 0.9948, 0.8383, 0.8107], ["La", 0.9421, 0.4759, 0.719], ["Si", 0.8143, 0.9324, 0.8422], ["O", 0.5412, 0.0299, 0.8598], ["O", 0.791, 0.7964, 0.8643], ["O", 0.9673, 0.51, 0.6404], ["O", 0.2378, 0.1952, 0.8053], ["O", 0.1613, 0.3128, 0.9654], ["O", 0.1986, 0.9942, 0.685], ["O", 0.8645, 0.2018, 0.7491], ["La", 0.9209, 0.8793, 0.6838], ["O", 0.2511, 0.482, 0.7923], ["La", 0.1383, 0.6792, 0.9218], ["O", 0.6851, 0.3689, 0.6395], ["La", 0.2959, 0.8445, 0.7469], ["O", 0.8104, 0.6455, 0.9632], ["O", 0.3692, 0.6679, 0.6405], ["Si", 0.4042, 0.2989, 0.8165], ["O", 0.5026, 0.9825, 0.9642], ["O", 0.4927, 0.7635, 0.9275], ["O", 0.0297, 0.8054, 0.844], ["O", 0.8356, 0.1901, 0.9649], ["La", 0.64, 0.0086, 0.682], ["Si", 0.1559, 0.1694, 0.949], ["O", 0.542, 0.2024, 0.893], ["O", 0.9293, 0.7066, 0.9015], ["Si", 0.9969, 0.2486, 0.6632], ["Si", 0.5778, 0.1983, 0.8576], ["O", 0.0227, 0.0814, 0.7616], ["O", 0.6654, 0.8273, 0.639], ["O", 0.7417, 0.9753, 0.7782], ["O", 0.8007, 0.9341, 0.7239], ["O", 0.5111, 0.5304, 0.6399], ["O", 0.6856, 0.881, 0.9648], ["O", 0.7395, 0.2967, 0.8443], ["O", 0.1014, 0.7348, 0.7014], ["O", 0.2962, 0.2782, 0.6916], ["Si", 0.1633, 0.0934, 0.7768], ["Si", 0.9298, 0.5652, 0.7839], ["O", 0.2592, 0.5304, 0.9134], ["O", 0.8886, 0.6885, 0.7939], ["O", 0.693, 0.3345, 0.9637], ["O", 0.5559, 0.3506, 0.7291], ["O", 0.1405, 0.3158, 0.6408], ["La", 0.4963, 0.7224, 0.8751], ["O", 0.9958, 0.9787, 0.6396], ["O", 0.0711, 0.6423, 0.7631], ["O", 0.0189, 0.0253, 0.9645]]}, "structure_after_r2scan": {"lattice_angstrom": [[9.228, 5.328, 0.0], [-9.228, 5.328, 0.0], [0.0, 0.0, 45.33]], "sites_fractional": [["Si", 0.9961, 0.5026, 0.6046], ["Si", 0.1723, 0.8333, 0.6069], ["Si", 0.0023, 0.9975, 0.6053], ["Si", 0.1601, 0.3272, 0.6051], ["Si", 0.3372, 0.6662, 0.6044], ["Si", 0.3328, 0.1672, 0.6047], ["Si", 0.5013, 0.502, 0.6038], ["Si", 0.6703, 0.8381, 0.6021], ["Si", 0.5039, 0.0025, 0.6047], ["Si", 0.6682, 0.3378, 0.6038], ["Si", 0.8352, 0.6697, 0.6021], ["Si", 0.835, 0.1734, 0.6044], ["C", 0.1691, 0.6664, 0.5924], ["C", 0.3347, 0.0007, 0.5918], ["C", 0.1665, 0.1659, 0.5908], ["C", 0.3304, 0.4959, 0.5914], ["C", 0.5008, 0.8341, 0.59], ["C", 0.4998, 0.3346, 0.5912], ["C", 0.6678, 0.6692, 0.5897], ["C", 0.8367, 0.005, 0.5913], ["C", 0.6683, 0.1705, 0.5908], ["C", 0.8332, 0.5023, 0.5889], ["C", 0.0053, 0.8333, 0.5909], ["C", 0.0006, 0.3376, 0.5908], ["Si", 0.167, 0.6666, 0.5496], ["Si", 0.3329, 0.9996, 0.5496], ["Si", 0.1665, 0.1663, 0.5493], ["Si", 0.3321, 0.4986, 0.5492], ["Si", 0.4997, 0.8334, 0.5487], ["Si", 0.4998, 0.3335, 0.5491], ["Si", 0.6667, 0.6668, 0.5484], ["Si", 0.8341, 0.0012, 0.5491], ["Si", 0.667, 0.1674, 0.5491], ["Si", 0.8334, 0.5001, 0.5482], ["Si", 0.0019, 0.8335, 0.5492], ["Si", 0.0001, 0.3343, 0.5491], ["C", 0.1667, 0.5, 0.5352], ["C", 0.3333, 0.8333, 0.5352], ["C", 0.1667, 1.0, 0.5352], ["C", 0.3333, 0.3333, 0.5352], ["C", 0.5, 0.6667, 0.5352], ["C", 0.5, 0.1667, 0.5352], ["C", 0.6667, 0.5, 0.5352], ["C", 0.8333, 0.8333, 0.5352], ["C", 0.6667, 1.0, 0.5352], ["C", 0.8333, 0.3333, 0.5352], ["C", 0.0, 0.6667, 0.5352], ["C", 0.0, 0.1667, 0.5352], ["Si", 0.1667, 0.5, 0.4935], ["Si", 0.3333, 0.8333, 0.4935], ["Si", 0.1667, 1.0, 0.4935], ["Si", 0.3333, 0.3333, 0.4935], ["Si", 0.5, 0.6667, 0.4935], ["Si", 0.5, 0.1667, 0.4935], ["Si", 0.6667, 0.5, 0.4935], ["Si", 0.8333, 0.8333, 0.4935], ["Si", 0.6667, 1.0, 0.4935], ["Si", 0.8333, 0.3333, 0.4935], ["Si", 0.0, 0.6667, 0.4935], ["Si", 0.0, 0.1667, 0.4935], ["C", 0.1667, 0.6667, 0.4795], ["C", 0.3333, 0.0, 0.4795], ["C", 0.1667, 0.1667, 0.4795], ["C", 0.3333, 0.5, 0.4795], ["C", 0.5, 0.8333, 0.4795], ["C", 0.5, 0.3333, 0.4795], ["C", 0.6667, 0.6667, 0.4795], ["C", 0.8333, 0.0, 0.4795], ["C", 0.6667, 0.1667, 0.4795], ["C", 0.8333, 0.5, 0.4795], ["C", 0.0, 0.8333, 0.4795], ["C", 0.0, 0.3333, 0.4795], ["Si", 0.1667, 0.6667, 0.4379], ["Si", 0.3333, 0.0, 0.4379], ["Si", 0.1667, 0.1667, 0.4379], ["Si", 0.3333, 0.5, 0.4379], ["Si", 0.5, 0.8333, 0.4379], ["Si", 0.5, 0.3333, 0.4379], ["Si", 0.6667, 0.6667, 0.4379], ["Si", 0.8333, 0.0, 0.4379], ["Si", 0.6667, 0.1667, 0.4379], ["Si", 0.8333, 0.5, 0.4379], ["Si", 0.0, 0.8333, 0.4379], ["Si", 0.0, 0.3333, 0.4379], ["C", 1.0, 0.5, 0.4241], ["C", 0.1667, 0.8333, 0.4241], ["C", 0.0, 0.0, 0.4241], ["C", 0.1667, 0.3333, 0.4241], ["C", 0.3333, 0.6667, 0.4241], ["C", 0.3333, 0.1667, 0.4241], ["C", 0.5, 0.5, 0.4241], ["C", 0.6667, 0.8333, 0.4241], ["C", 0.5, 1.0, 0.4241], ["C", 0.6667, 0.3333, 0.4241], ["C", 0.8333, 0.6667, 0.4241], ["C", 0.8333, 0.1667, 0.4241], ["Si", 1.0, 0.5, 0.3824], ["Si", 0.1667, 0.8333, 0.3824], ["Si", 0.0, 0.0, 0.3824], ["Si", 0.1667, 0.3333, 0.3824], ["Si", 0.3333, 0.6667, 0.3824], ["Si", 0.3333, 0.1667, 0.3824], ["Si", 0.5, 0.5, 0.3824], ["Si", 0.6667, 0.8333, 0.3824], ["Si", 0.5, 1.0, 0.3824], ["Si", 0.6667, 0.3333, 0.3824], ["Si", 0.8333, 0.6667, 0.3824], ["Si", 0.8333, 0.1667, 0.3824], ["C", 0.1667, 0.6667, 0.3685], ["C", 0.3333, 0.0, 0.3685], ["C", 0.1667, 0.1667, 0.3685], ["C", 0.3333, 0.5, 0.3685], ["C", 0.5, 0.8333, 0.3685], ["C", 0.5, 0.3333, 0.3685], ["C", 0.6667, 0.6667, 0.3685], ["C", 0.8333, 0.0, 0.3685], ["C", 0.6667, 0.1667, 0.3685], ["C", 0.8333, 0.5, 0.3685], ["C", 0.0, 0.8333, 0.3685], ["C", 0.0, 0.3333, 0.3685], ["H", 0.1667, 0.6667, 0.3449], ["H", 0.3333, 0.0, 0.3449], ["H", 0.1667, 0.1667, 0.3449], ["H", 0.3333, 0.5, 0.3449], ["H", 0.5, 0.8333, 0.3449], ["H", 0.5, 0.3333, 0.3449], ["H", 0.6667, 0.6667, 0.3449], ["H", 0.8333, 0.0, 0.3449], ["H", 0.6667, 0.1667, 0.3449], ["H", 0.8333, 0.5, 0.3449], ["H", 0.0, 0.8333, 0.3449], ["H", 0.0, 0.3333, 0.3449], ["Si", 0.9984, 0.4982, 0.0017], ["Si", 0.1629, 0.8279, 0.9975], ["Si", 0.0013, 0.0001, 0.0004], ["Si", 0.1644, 0.3287, 0.0015], ["Si", 0.3276, 0.6577, 0.0001], ["Si", 0.3279, 0.1649, 0.9987], ["Si", 0.4945, 0.5037, 0.9988], ["Si", 0.669, 0.8389, 0.0007], ["Si", 0.4963, 0.9934, 0.0001], ["Si", 0.6678, 0.3317, 0.0007], ["Si", 0.8285, 0.6628, 0.9988], ["Si", 0.8336, 0.1665, 0.0016], ["C", 0.1652, 0.6645, 0.0137], ["C", 0.3312, 0.9986, 0.012], ["C", 0.1662, 0.1644, 0.0154], ["C", 0.3299, 0.4956, 0.0148], ["C", 0.4964, 0.8282, 0.0139], ["C", 0.4993, 0.3345, 0.0111], ["C", 0.664, 0.6678, 0.0129], ["C", 0.8355, 0.0016, 0.0144], ["C", 0.6631, 0.1627, 0.014], ["C", 0.8316, 0.4986, 0.0145], ["C", 0.9973, 0.8303, 0.0126], ["C", 0.9996, 0.3323, 0.0148], ["Si", 0.1664, 0.6664, 0.0553], ["Si", 0.3325, 0.9996, 0.0546], ["Si", 0.1667, 0.166, 0.056], ["Si", 0.3329, 0.4992, 0.0558], ["Si", 0.499, 0.8318, 0.0554], ["Si", 0.4997, 0.3337, 0.0546], ["Si", 0.666, 0.667, 0.055], ["Si", 0.8341, 0.0004, 0.0558], ["Si", 0.6657, 0.1658, 0.0556], ["Si", 0.8331, 0.5001, 0.0557], ["Si", 0.9996, 0.8326, 0.0547], ["Si", 0.0002, 0.3331, 0.056], ["C", 0.1667, 0.5, 0.0693], ["C", 0.3333, 0.8333, 0.0693], ["C", 0.1667, 1.0, 0.0693], ["C", 0.3333, 0.3333, 0.0693], ["C", 0.5, 0.6667, 0.0693], ["C", 0.5, 0.1667, 0.0693], ["C", 0.6667, 0.5, 0.0693], ["C", 0.8333, 0.8333, 0.0693], ["C", 0.6667, 1.0, 0.0693], ["C", 0.8333, 0.3333, 0.0693], ["C", 0.0, 0.6667, 0.0693], ["C", 0.0, 0.1667, 0.0693], ["Si", 0.1667, 0.5, 0.1111], ["Si", 0.3333, 0.8333, 0.1111], ["Si", 0.1667, 1.0, 0.1111], ["Si", 0.3333, 0.3333, 0.1111], ["Si", 0.5, 0.6667, 0.1111], ["Si", 0.5, 0.1667, 0.1111], ["Si", 0.6667, 0.5, 0.1111], ["Si", 0.8333, 0.8333, 0.1111], ["Si", 0.6667, 1.0, 0.1111], ["Si", 0.8333, 0.3333, 0.1111], ["Si", 0.0, 0.6667, 0.1111], ["Si", 0.0, 0.1667, 0.1111], ["C", 0.1667, 0.6667, 0.125], ["C", 0.3333, 0.0, 0.125], ["C", 0.1667, 0.1667, 0.125], ["C", 0.3333, 0.5, 0.125], ["C", 0.5, 0.8333, 0.125], ["C", 0.5, 0.3333, 0.125], ["C", 0.6667, 0.6667, 0.125], ["C", 0.8333, 0.0, 0.125], ["C", 0.6667, 0.1667, 0.125], ["C", 0.8333, 0.5, 0.125], ["C", 0.0, 0.8333, 0.125], ["C", 0.0, 0.3333, 0.125], ["Si", 0.1667, 0.6667, 0.1666], ["Si", 0.3333, 0.0, 0.1666], ["Si", 0.1667, 0.1667, 0.1666], ["Si", 0.3333, 0.5, 0.1666], ["Si", 0.5, 0.8333, 0.1666], ["Si", 0.5, 0.3333, 0.1666], ["Si", 0.6667, 0.6667, 0.1666], ["Si", 0.8333, 0.0, 0.1666], ["Si", 0.6667, 0.1667, 0.1666], ["Si", 0.8333, 0.5, 0.1666], ["Si", 0.0, 0.8333, 0.1666], ["Si", 0.0, 0.3333, 0.1666], ["C", 1.0, 0.5, 0.1804], ["C", 0.1667, 0.8333, 0.1804], ["C", 0.0, 0.0, 0.1804], ["C", 0.1667, 0.3333, 0.1804], ["C", 0.3333, 0.6667, 0.1804], ["C", 0.3333, 0.1667, 0.1804], ["C", 0.5, 0.5, 0.1804], ["C", 0.6667, 0.8333, 0.1804], ["C", 0.5, 1.0, 0.1804], ["C", 0.6667, 0.3333, 0.1804], ["C", 0.8333, 0.6667, 0.1804], ["C", 0.8333, 0.1667, 0.1804], ["Si", 1.0, 0.5, 0.2222], ["Si", 0.1667, 0.8333, 0.2222], ["Si", 0.0, 0.0, 0.2222], ["Si", 0.1667, 0.3333, 0.2222], ["Si", 0.3333, 0.6667, 0.2222], ["Si", 0.3333, 0.1667, 0.2222], ["Si", 0.5, 0.5, 0.2222], ["Si", 0.6667, 0.8333, 0.2222], ["Si", 0.5, 1.0, 0.2222], ["Si", 0.6667, 0.3333, 0.2222], ["Si", 0.8333, 0.6667, 0.2222], ["Si", 0.8333, 0.1667, 0.2222], ["C", 0.1667, 0.6667, 0.2361], ["C", 0.3333, 0.0, 0.2361], ["C", 0.1667, 0.1667, 0.2361], ["C", 0.3333, 0.5, 0.2361], ["C", 0.5, 0.8333, 0.2361], ["C", 0.5, 0.3333, 0.2361], ["C", 0.6667, 0.6667, 0.2361], ["C", 0.8333, 0.0, 0.2361], ["C", 0.6667, 0.1667, 0.2361], ["C", 0.8333, 0.5, 0.2361], ["C", 0.0, 0.8333, 0.2361], ["C", 0.0, 0.3333, 0.2361], ["H", 0.1667, 0.6667, 0.2597], ["H", 0.3333, 0.0, 0.2597], ["H", 0.1667, 0.1667, 0.2597], ["H", 0.3333, 0.5, 0.2597], ["H", 0.5, 0.8333, 0.2597], ["H", 0.5, 0.3333, 0.2597], ["H", 0.6667, 0.6667, 0.2597], ["H", 0.8333, 0.0, 0.2597], ["H", 0.6667, 0.1667, 0.2597], ["H", 0.8333, 0.5, 0.2597], ["H", 0.0, 0.8333, 0.2597], ["H", 0.0, 0.3333, 0.2597], ["O", 0.379, 0.4341, 0.7469], ["O", 0.3144, 0.629, 0.9645], ["O", 0.3714, 0.8687, 0.6934], ["Si", 0.2223, 0.8441, 0.6788], ["O", 0.5046, 0.2538, 0.8392], ["O", 0.8313, 0.6587, 0.6387], ["O", 0.4725, 0.1692, 0.6869], ["O", 0.1593, 0.8094, 0.9625], ["O", 0.8171, 0.539, 0.6875], ["O", 0.1164, 0.3294, 0.8425], ["Si", 0.8964, 0.4623, 0.8498], ["Si", 0.8224, 0.5116, 0.6535], ["O", 0.0452, 0.3683, 0.6874], ["O", 0.532, 0.6939, 0.6872], ["Si", 0.8873, 0.7065, 0.8694], ["O", 0.8496, 0.054, 0.8616], ["La", 0.299, 0.4779, 0.6962], ["Si", 0.5706, 0.2183, 0.7163], ["O", 0.3335, 0.1735, 0.6404], ["O", 0.1301, 0.9224, 0.7908], ["O", 0.9059, 0.0849, 0.6821], ["O", 0.3099, 0.6222, 0.8401], ["La", 0.6999, 0.1674, 0.7793], ["O", 0.4007, 0.441, 0.8352], ["Si", 0.322, 0.1565, 0.6756], ["Si", 0.5888, 0.8343, 0.7935], ["O", 0.0192, 0.5024, 0.8732], ["O", 0.4995, 0.5443, 0.9093], ["O", 0.7977, 0.5401, 0.8563], ["Si", 0.3965, 0.5759, 0.9368], ["O", 0.9804, 0.4768, 0.9651], ["O", 0.3524, 0.8795, 0.9006], ["Si", 0.5042, 0.0198, 0.8955], ["O", 0.6332, 0.0143, 0.9146], ["O", 0.3039, 0.169, 0.9627], ["Si", 0.2526, 0.4614, 0.8283], ["O", 0.6389, 0.8397, 0.828], ["O", 0.5018, 0.3599, 0.7889], ["Si", 0.4331, 0.321, 0.7562], ["O", 0.9574, 0.4919, 0.8159], ["La", 0.6804, 0.5077, 0.9262], ["O", 0.812, 0.4169, 0.7667], ["Si", 0.5221, 0.6803, 0.6525], ["O", 0.8531, 0.3468, 0.9168], ["Si", 0.8399, 0.3288, 0.951], ["O", 0.1867, 0.8221, 0.6432], ["Si", 0.8841, 0.0328, 0.7543], ["O", 0.5151, 0.6713, 0.7802], ["O", 0.8461, 0.1955, 0.6409], ["Si", 0.3587, 0.5538, 0.7667], ["O", 0.1389, 0.1781, 0.9152], ["O", 0.4879, 0.9038, 0.7863], ["La", 0.0182, 0.2724, 0.8886], ["O", 0.4801, 0.5171, 0.9622], ["O", 0.2975, 0.153, 0.7573], ["Si", 0.5816, 0.9094, 0.9439], ["O", 0.3039, 0.6199, 0.7409], ["O", 0.9111, 0.9186, 0.8176], ["O", 0.5197, 0.0044, 0.6398], ["O", 0.7265, 0.2531, 0.7046], ["O", 0.5219, 0.0872, 0.7402], ["Si", 0.9886, 0.8239, 0.8126], ["La", 0.9432, 0.4741, 0.7192], ["Si", 0.8038, 0.9123, 0.844], ["O", 0.5432, 0.0314, 0.8591], ["O", 0.777, 0.773, 0.8652], ["O", 0.9674, 0.5081, 0.6406], ["O", 0.2534, 0.1812, 0.8129], ["O", 0.1622, 0.311, 0.9654], ["O", 0.2013, 0.9891, 0.6852], ["O", 0.8637, 0.1714, 0.7476], ["La", 0.9219, 0.866, 0.6839], ["O", 0.2434, 0.4626, 0.7917], ["La", 0.1368, 0.6745, 0.9225], ["O", 0.684, 0.366, 0.6397], ["La", 0.2945, 0.8388, 0.7478], ["O", 0.8073, 0.6412, 0.9637], ["O", 0.368, 0.667, 0.6409], ["Si", 0.4156, 0.3116, 0.8207], ["O", 0.5015, 0.9758, 0.9639], ["O", 0.4951, 0.7545, 0.9274], ["O", 0.0235, 0.7921, 0.8458], ["O", 0.8349, 0.1861, 0.9651], ["La", 0.6351, 0.0151, 0.6802], ["Si", 0.1566, 0.167, 0.9494], ["O", 0.548, 0.1971, 0.8946], ["O", 0.9215, 0.6951, 0.9029], ["Si", 0.9856, 0.2342, 0.6638], ["Si", 0.5961, 0.2045, 0.8596], ["O", 0.0383, 0.1019, 0.7722], ["O", 0.6622, 0.8264, 0.6393], ["O", 0.7423, 0.9477, 0.7773], ["O", 0.8742, 0.9203, 0.73], ["O", 0.5101, 0.5299, 0.6403], ["O", 0.6843, 0.8766, 0.965], ["O", 0.763, 0.2894, 0.8485], ["O", 0.0992, 0.7293, 0.7009], ["O", 0.2875, 0.2672, 0.692], ["Si", 0.1736, 0.0909, 0.7836], ["Si", 0.9326, 0.5554, 0.7855], ["O", 0.2577, 0.5272, 0.9134], ["O", 0.8863, 0.6755, 0.7948], ["O", 0.6925, 0.3309, 0.9637], ["O", 0.5539, 0.3452, 0.7323], ["O", 0.1309, 0.3043, 0.6414], ["La", 0.4732, 0.6942, 0.875], ["O", 0.0011, 0.983, 0.6402], ["O", 0.0701, 0.6362, 0.7635], ["O", 0.0185, 0.0239, 0.9646]]}, "definitions": "The barrier for holes is the channel's valence edge less the insulator's, and that for electrons is the insulator's conduction edge less the channel's. By our own rule, the glass's valence edge passes over one filled level for every 20 anions, which in oxides usually puts it 0.2 to 0.7 eV under the highest, and with nitrogen can put it further. Its conduction edge passes over up to as many empty levels that are spread over fewer than ten atoms.", "run_times": ["r²SCAN and HSE06 on the channel's crystal (8 atoms): 8 s on 16 vCPUs (Intel Xeon).", "melt, quench and vibrations of the glass with PET-MAD, 6 runs (114 atoms): 1,766 to 1,977 s each on 4 vCPUs (AMD EPYC).", "r²SCAN relaxation of the glass in the DFT code, 6 runs (114 atoms): 134 to 541 s each on 16 vCPUs (AMD EPYC, Intel Xeon).", "levels of the glass in the DFT code, once with HSE06 and twice with dielectric-dependent PBE0, 6 runs (114 atoms): 305 to 503 s each on 16 vCPUs (AMD EPYC, Intel Xeon).", "melt and quench of the insulator on the channel with PET-MAD, 10 runs (277 atoms): 1,100 to 1,581 s each on 16 vCPUs (AMD EPYC).", "r²SCAN relaxation of the stack in the DFT code, 10 runs (373 atoms): 198 to 495 s each on 16 vCPUs (AMD EPYC, Intel Xeon)."]}